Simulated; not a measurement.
{"formula": "ZnCr2O4", "space_group": "Fd-3m", "property": "relaxed structure and formation energy", "method": {"name": "r²SCAN+U (U = 1 eV on Cr)", "program": "dft", "known_error": "On oxides and halides with a U in our tests, it missed measured formation enthalpies by 0.03 eV per atom and volumes by 1% on average. Its competing phases and elements may have used any of our builds. Put on one zero, their energies agreed within 0.13 meV per atom in nine of ten, but about one magnetic run in fifty ended in another state."}, "notes": ["A learned potential took the relaxation's first steps, and DFT finished it. No distortion of lower symmetry was looked for, except any that an order of spins or orbitals brings, so the crystal may be unstable against one.", "The hull is built from a list of measured and predicted phases of these elements, in the same method. Most of those were relaxed by a learned potential and then loosely by DFT, which in a few left the potential's cell as it was.", "The energies of the metals with a U, and of O₂, F₂ and Cl₂, each have a shift that is fitted to measured formation enthalpies.", "The formation energy is relative to hcp Zn, Cr's fitted energy and O₂'s fitted energy.", "Its gap is called direct or indirect in the zone of the magnetic cell, which is twice as large as the crystal's primitive cell and folds its bands.", "In our tests on oxides, the gap in r²SCAN with a U missed measured ones by 0.5 eV on average, and was about as often too wide as too narrow.", "r²SCAN+U can choose the wrong magnetic order, or give one to a crystal that really has none."], "caution": "Some of these results are doubtful; see the notes after them.", "structure": {"origin_choice": 2, "cell": {"a": 8.33}, "sites": [["Zn", "8a", 0.125, 0.125, 0.125], ["Cr", "16d", 0.5, 0.5, 0.5], ["O", "32e", 0.2612, 0.2612, 0.2612]], "relaxed_in": "r²SCAN+U (U = 1 eV on Cr)", "before_relaxation": {"source": "a measured one from the Crystallography Open Database", "space_group": "Fd-3m", "origin_choice": 2, "cell": {"a": 8.329}, "sites": [["Zn", "8a", 0.125, 0.125, 0.125], ["Cr", "16d", 0.5, 0.5, 0.5], ["O", "32e", 0.2666, 0.2666, 0.2666]]}}, "values": {"formation_energy_eV_per_atom": -2.261, "energy_above_hull_meV_per_atom": 0, "band_gap_eV": 3.09, "gap_is_direct": true, "least_direct_gap_eV": 3.09, "density_g_per_cm3": 5.36, "volume_Å3_per_atom": 10.32, "magnetic_order": "antiferromagnetic", "kind_of_order_is_decided_in_this_method": true, "net_moment_μB_per_formula_unit": 0.0, "dimensions_of_bonding": 3, "is_polar": false, "nearest_neighbours_Å": {"Zn–O": 1.96, "Cr–O": 1.99}, "neighbours": {"Zn": "4 O at 1.96 Å [ZnO₄ tetrahedron]", "Cr": "6 O at 1.99 Å [CrO₆ octahedron, angles 85 to 95°]", "O": "1 Zn at 1.96 Å and 3 Cr at 1.99 Å"}, "shortest_distances_of_other_pairs_Å": {"Cr–Cr": 2.94, "Zn–Cr": 3.45, "Zn–Zn": 3.61}, "lowest_mixture_of_other_formulas": [{"formula": "Zn6Cr9O20", "space_group": "R-3m", "share_of_atoms": 0.769, "formation_energy_eV_per_atom": -2.175, "structure_is_by_analogy": true}, {"formula": "Cr2O3", "space_group": "R-3c", "share_of_atoms": 0.22, "formation_energy_eV_per_atom": -2.375, "structure_is_from": "the Materials Project"}, {"formula": "Zn", "share_of_atoms": 0.011}], "energy_above_that_mixture_meV_per_atom": -66}, "measured": ["Measured at 298 K: a = 8.329 Å (Levy, American Mineralogist, 2005; COD 9003703). The relaxed volume is the same. In the measured cell, the relaxed fractional coordinates put every atom within 0.08 Å of its measured place. One Zn atom's 4 nearest O in the measured crystal lie at a mean of 2.04 Å, and in the relaxed one the same atoms lie at a mean of 1.97 Å. Either the calculation or the measurement may be at fault, since published coordinates are often much less sure than the cell.", "The measured enthalpy of formation is −2.279 eV per atom, at 298.15 K, from high-temperature equilibria, taken here to be of the form with space group Fd-3m (assessed by Ziemniak et al., Report LM-06K145, 2007).", "The measured magnetic order is antiferromagnetic, in a non-collinear, commensurate pattern, by neutron scattering, at low temperature (quoted by Glazkov et al., arXiv:0807.0546, 2008).", "The measured Néel temperature is 12.5 K, together with a distortion of the cubic structure, from the heat capacity, on a single crystal (Kant et al., arXiv:0906.3639, 2009).", "The measured Weiss temperature is −398 K, from the magnetic susceptibility, on a polycrystal (Rudolf et al., arXiv:cond-mat/0701080, 2007).", "The measured bulk modulus is 183.1 GPa, with a fitted pressure derivative of 7.9, at room temperature, by high-pressure x-ray diffraction, on a powder (Levy et al., American Mineralogist, 2005).", "The measured heat capacity is 18.37 J/(K·mol of atoms), at 298.15 K, by calorimetry (assessed by Ziemniak et al., Report LM-06K145, 2007).", "The measured standard entropy is 18.2 J/(K·mol of atoms), at 298.15 K, by adiabatic calorimetry (quoted by Ziemniak et al., Report LM-06K145, 2007).", "The measured mean linear thermal expansion is 7.67 × 10⁻⁶/K, from 298 to 1,240 K, by x-ray powder diffraction (Levy et al., American Mineralogist, 2005).", "The measured highest Raman-active phonon that isn't an LO mode is 688 cm⁻¹, at room temperature, by Raman scattering, on a single crystal (Kant et al., Physical Review B, 2009).", "A measured enthalpy of formation is usually for about 298 K, and from the elements in their standard states. It includes zero-point motion and the heat that the compound and its elements take up from 0 K, which a calculated formation energy leaves out.", "A real order can be non-collinear, or repeat over a longer distance than any of the few arrangements that are calculated.", "Measured: density 5.3 g/cm³ (cubic, 288 K).", "Measured: density 5.29 g/cm³ (298 K).", "Measured: formation enthalpy -1554 kJ/mol, or -2.3008 eV/atom (298 K).", "Measured: formation enthalpy -1539 kJ/mol (third-law analysis of published high-temperature equilibria).", "Measured: volume 10.32 Å³/atom (298 K, diffraction)."], "notes_on_the_results": {"notes": ["Through its 4 O, Zn shares corners with 12 Cr. Through its 6 O, Cr shares edges with 6 Cr, and corners with 6 Zn.", "Learned potentials relaxed some other structures of this formula and put them higher, and DFT didn't calculate them. The nearest are in space groups R3m and Cmcm, and are estimated to lie about 150 and 155 meV per atom higher.", "The relaxed crystal is itself among the listed phases, one from the Materials Project, and the Materials Project or the COD lists a sample in its space group.", "In its magnetic order, a distortion strains the crystal by up to 0.3%, which is averaged out in the structure that is given.", "Occupations of the d shells' natural orbitals, out of 1 for each spin, with U = 1 eV on Cr: Cr, majority 0.98 × 3, 0.31, 0.30 and minority 0.24 × 2, 0.09 × 3."]}, "run_times": {"relaxation_and_ground_state": ["r²SCAN+U single point, 8 runs: from 5 s (14 atoms, 4×4×4 k-mesh, light settings) to 15 s (28 atoms, 32 k-points, spin-polarised, light settings) on 4 vCPUs (AMD EPYC), summing to 78 s.", "r²SCAN+U single point (28 atoms, 150 k-points, spin-polarised): 15 s on 16 vCPUs (AMD EPYC).", "r²SCAN+U relaxation, 2 runs (14 atoms, 4×4×4 k-mesh, spin-polarised, 5 steps): 13 to 15 s each on 4 vCPUs (AMD EPYC).", "r²SCAN+U relaxation, 2 runs (28 atoms, 36 k-points, spin-polarised, 5 steps): 12 to 18 s each on 16 vCPUs (AMD EPYC).", "r²SCAN+U single point with band energies, 3 runs (28 atoms, 150 k-points, spin-polarised): from 30 s (bands at 19 k-points) to 41 s (bands at 65 k-points) on 16 vCPUs (AMD EPYC), summing to 1.7 min.", "Together these used 46 vCPU-minutes."]}}